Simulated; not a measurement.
{"formula": "AgCuF3", "space_group": "P6_3/mmc", "property": "Bader charges", "method": {"name": "r²SCAN+U (U = 3 eV on Cu), with Bader's analysis of the density", "program": "our DFT code", "known_error": "In our tests on over 100 crystals, our DFT code's and VASP's mean charges of an element differed by 0.01 e in the median, and by about 0.3 e at most, in perchlorates, where our DFT code's match a calculation with all the electrons."}, "notes": ["A Bader charge is not an oxidation state: in a salt it's usually smaller, and in an alloy it also counts how the atoms share the space.", "Our own script averages the atoms' charges, and gives any maximum of the density on a bond between two like atoms of a non-metal or metalloid to those atoms.", "The remaining notes are on the crystal's structure and ground state.", "In our tests on five chlorides and bromides, the gap in r²SCAN with a U was up to 1.5 eV too narrow. We have tested no fluoride, whose gap may be several eV too narrow.", "r²SCAN+U can choose the wrong magnetic order, or give one to a crystal that really has none.", "Where Cu is beyond divalent, the gap and the moments can be false: r²SCAN with a U gave both to LaCuO₃, whose films are paramagnetic metals (Wang et al., arXiv:2504.07369, 2025)."], "values": {"mean_charges_e": {"Ag": 0.82, "Cu": 1.4, "F": -0.74}, "mean_basin_volumes_Å3": {"Ag": 18.7, "Cu": 10.8, "F": 13.5}}, "structure": {"cell": {"a": 3.566, "c": 12.681}, "sites": [["Ag", "2a", 0, 0, 0], ["Cu", "2c", "1/3", "2/3", 0.25], ["F", "2b", 0, 0, 0.25], ["F", "4f", "1/3", "2/3", 0.104]], "relaxed_in": "r²SCAN+U (U = 3 eV on Cu)", "starting_structure": "a calculated one from the Alexandria database"}, "ground_state": {"method": "r²SCAN+U", "program": "our DFT code", "energy_above_hull_meV_per_atom": 53, "magnetic_order": "antiferromagnetic"}, "notes_on_the_results": {"notes": ["The remaining notes are on the crystal's structure and ground state.", "Another structure of this formula, one from the Materials Project in space group P-1, lies 53 meV per atom below the crystal."]}, "run_times": {"this_property": ["Our DFT code, r²SCAN+U single point with Bader charges (20 atoms, 216 k-points, spin-polarised): 50 s on 16 vCPUs (Intel Xeon)."]}}